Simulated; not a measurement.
{"material": "amorphous SiO₂/largely crystalline HfO₂ with an oxide layer of P", "family": "dipole layers between amorphous silica and largely crystalline hafnia", "design": {"dopant": "P", "codopant": null, "share": 50}, "added_cations_1e14_per_cm2": {"P": 7.26}, "method": "Learned potentials made this structure. NEP89 quenched the two films, and PET-MAD relaxed them, and then, with every mass set to 25 u, melted the middle of the stack at 5000 K, held it at 3200 K for 4.5 ps, cooled it to 1400 K in 9 ps and then to 100 K, and relaxed it. r²SCAN at 500 eV (PAW, Γ point, dipole correction) then relaxed it for up to 12 steps, towards 0.12 eV/Å. Atoms tagged 0 stayed where the potentials put them, and those tagged 2 moved as one body. The undoped stacks' and crystalline oxides' values were calculated beforehand in the DFT code, with the same PAW files. A threshold shift is the vacuum step of a blank, which is the same stack with a layer of HfO₂, less this stack's. In trials with P alone, no chain of bonds joined the silica to the hafnia in 3 of 16 cells. The shift of such a cell is that of two separate faces with the oxide between them, and not of a bonded gate stack.", "check_against_measurements": "This method missed its check: for six elements, differences between mean shifts were 0.32 V off, where 0.25 was allowed and predicting no change gives 0.44. That supports a large change's direction, and not its size. The other quantities are unchecked. No measured shift was compared for P.", "limits": "There is no silicon channel, gate metal or fixed charge, and the layer was put at the interface by hand. The potentials have no explicit long-range electrostatics. PET-MAD's energies favour large dipoles more than r²SCAN's do, so it probably exaggerates differences between layers. The slab's free faces can set its gap. The melt's height is fixed by an assumed volume for each oxide, which the added thickness mostly repeats.", "note": "This is one small glass. Its step scatters from glass to glass by 0.6 to 1.2 V, depending on the layer, so only the mean of many is a prediction. A state's shares are as the DFT code divides it among the atoms, and another division would give other shares.", "zero_of_the_shifts": "The blank only adds HfO₂ to HfO₂, which should shift nothing, yet its vacuum step lies 0.26 ± 0.05 V from that of the stack with no layer, for an unknown cause. So the zero of these shifts is unsure by about that much, and those from the blank were mostly more negative than the measured ones.", "threshold_shift_of_all_cells_V": {"mean": -0.386, "standard_error": 0.126, "cells": 123, "mean_from_the_stack_with_no_layer": -0.117}, "r2SCAN": {"vacuum_step_hafnia_less_silica_eV": -0.28, "slab_gap_eV": 3.518, "highest_filled_state_shares": {"O": 0.93, "Si": 0.07, "Hf": 0.0, "P": 0.0}, "lowest_empty_state_shares": {"O": 0.41, "Si": 0.0, "Hf": 0.58, "P": 0.01}, "threshold_shift_V": -1.22, "largest_force_left_eV_per_angstrom": 0.082, "dopants": {"P": {"effective_coordination_number": 3.86, "oxygen_bond_angstrom": 1.536, "share_of_its_oxygens_on_Si": 0.25, "share_of_its_oxygens_on_Hf": 0.61}}, "Si_O_Si_bridges": 44, "oxygens_on_one_Si": 8, "O_O_bonds": 0}, "structure_from_the_learned_potentials": {"cell_angstrom": [10.5, 10.5, 30.0], "elements": "O Si O O O O Si O O O Si O O O Si O O Si O Si O Si O O O Si O Si Si O Si Si O O O O Si O O O O O Si O O O O O Si Si Si Si O O O O O O O O Si O O Si Si Si O O Si O Si O O Hf O Hf Hf Hf Hf O Hf O Hf Hf O O Hf O Hf O Hf O Hf O O Hf O O O Hf O Hf O O O O O O O O O O Hf O O O O O O O O O O O Hf Hf Hf O Hf O O Hf O O O O Hf O Hf O Hf O O O O P O O O O O O O O P O P P O O O P O P P O O O O P O O", "tags": "0101000010011010010001010111010000100011110111101101010110111110100100111122112212211212121122221111122122211221212221111222122111121211122221211111111111111111111111111111", "positions_angstrom": [[2.121, 7.28, 5.071], [6.179, 8.917, 9.8], [10.264, 1.556, 7.806], [7.236, 1.581, 12.009], [2.691, 8.242, 7.56], [8.355, 8.876, 6.626], [4.831, 10.38, 5.955], [0.05, 10.174, 5.845], [4.694, 9.476, 10.116], [6.27, 8.581, 8.194], [0.687, 0.964, 6.582], [2.602, 9.87, 11.736], [1.196, 2.74, 9.968], [10.127, 7.461, 5.442], [2.338, 8.462, 12.492], [0.096, 8.623, 7.858], [5.405, 4.219, 6.221], [5.875, 4.864, 9.817], [1.073, 3.748, 7.411], [0.381, 2.865, 8.565], [3.674, 9.359, 5.376], [8.933, 4.586, 10.289], [3.021, 3.514, 5.548], [9.033, 2.209, 13.71], [0.8, 4.905, 5.087], [5.066, 4.736, 13.786], [5.564, 6.166, 13.21], [4.968, 2.708, 11.467], [0.868, 6.426, 5.655], [3.422, 4.726, 14.037], [1.425, 3.586, 5.836], [3.498, 0.993, 8.177], [4.831, 1.484, 5.481], [4.603, 10.494, 7.547], [7.933, 9.475, 12.803], [6.742, 6.724, 6.464], [9.913, 8.779, 6.396], [4.023, 2.496, 7.78], [3.098, 0.87, 9.698], [1.756, 5.106, 11.097], [8.877, 3.546, 11.599], [7.473, 5.176, 9.944], [6.857, 8.356, 6.708], [5.84, 3.263, 10.192], [1.105, 7.467, 12.139], [9.576, 3.772, 9.062], [4.866, 5.579, 10.876], [1.055, 6.288, 7.274], [0.841, 6.411, 10.933], [5.102, 6.879, 11.813], [1.317, 7.613, 8.164], [2.035, 3.86, 14.081], [0.813, 2.128, 5.433], [1.074, 8.938, 16.337], [2.126, 0.716, 7.325], [4.723, 1.106, 11.706], [3.516, 3.228, 11.01], [6.137, 9.443, 5.712], [9.823, 5.876, 10.755], [1.416, 7.268, 9.7], [3.803, 0.052, 10.885], [1.616, 3.108, 12.711], [6.248, 8.201, 16.789], [5.452, 5.758, 6.834], [7.918, 10.47, 11.644], [3.242, 7.932, 6.043], [4.287, 6.706, 6.228], [3.739, 7.664, 12.282], [4.372, 2.923, 6.236], [5.309, 5.519, 8.441], [1.979, 3.514, 11.158], [6.188, 7.713, 10.93], [7.572, 2.27, 20.858], [10.435, 7.622, 17.555], [2.55, 3.396, 22.908], [4.3, 4.81, 23.394], [7.956, 5.572, 19.49], [9.633, 3.19, 20.778], [4.299, 10.057, 23.407], [6.054, 5.922, 23.113], [8.964, 1.442, 15.77], [9.548, 3.392, 22.912], [0.799, 4.807, 23.394], [4.477, 0.974, 18.841], [1.174, 2.475, 19.92], [2.549, 0.67, 23.111], [9.44, 8.547, 20.647], [4.298, 8.683, 24.879], [7.708, 0.979, 19.34], [7.796, 3.435, 24.866], [0.56, 0.799, 18.912], [1.729, 6.694, 17.693], [9.55, 2.141, 24.496], [2.549, 8.644, 22.924], [4.296, 3.438, 24.864], [0.801, 10.056, 23.407], [3.006, 4.98, 18.973], [0.034, 9.243, 18.905], [9.61, 1.167, 20.208], [2.535, 9.087, 20.705], [9.375, 0.979, 11.458], [7.802, 4.808, 23.397], [0.799, 6.242, 24.924], [7.948, 9.889, 21.145], [4.3, 0.999, 24.924], [6.047, 3.398, 22.91], [6.047, 8.645, 22.924], [9.237, 1.138, 17.713], [7.988, 4.684, 21.295], [0.8, 0.998, 24.926], [0.802, 3.436, 24.864], [6.128, 4.899, 19.422], [2.55, 7.389, 24.503], [2.899, 7.355, 19.774], [7.805, 6.242, 24.927], [9.549, 0.665, 23.116], [6.052, 0.67, 23.113], [9.64, 6.957, 19.259], [0.757, 4.579, 21.303], [5.645, 7.76, 19.204], [0.705, 9.532, 21.329], [9.551, 5.92, 23.109], [9.548, 8.641, 22.922], [4.3, 6.243, 24.923], [6.241, 8.783, 20.849], [7.798, 10.055, 23.409], [6.05, 2.146, 24.494], [4.143, 6.902, 17.561], [2.53, 3.775, 20.714], [4.283, 4.608, 21.367], [10.087, 3.229, 16.081], [2.55, 2.146, 24.493], [4.044, 2.332, 20.239], [2.548, 5.922, 23.108], [7.726, 7.376, 20.769], [2.521, 0.091, 19.395], [5.872, 3.423, 20.611], [7.8, 0.996, 24.929], [9.551, 7.388, 24.503], [0.8, 8.683, 24.879], [6.052, 7.391, 24.505], [6.15, 2.156, 18.7], [7.795, 8.682, 24.88], [3.847, 1.709, 16.958], [2.343, 2.748, 15.235], [7.314, 4.332, 15.91], [1.824, 8.945, 13.99], [7.432, 5.141, 17.142], [5.386, 3.452, 12.858], [8.555, 4.791, 14.902], [7.44, 2.808, 15.985], [4.34, 9.456, 17.793], [5.969, 4.611, 15.157], [7.323, 10.009, 10.182], [1.263, 9.819, 15.138], [8.73, 8.12, 16.499], [7.637, 9.085, 16.916], [2.922, 6.417, 18.55], [0.068, 0.21, 14.887], [0.694, 4.754, 14.479], [9.192, 4.075, 19.12], [2.533, 1.596, 16.24], [1.343, 1.514, 17.142], [10.027, 4.64, 15.553], [5.077, 8.158, 17.865], [7.572, 10.314, 16.025], [5.94, 10.453, 19.739], [4.317, 9.545, 21.345], [7.777, 9.427, 18.391], [8.68, 2.145, 12.249], [2.55, 0.271, 15.366], [10.194, 5.794, 16.486]]}, "structure_after_r2SCAN": {"cell_angstrom": [10.5, 10.5, 30.0], "elements": "O Si O O O O Si O O O Si O O O Si O O Si O Si O Si O O O Si O Si Si O Si Si O O O O Si O O O O O Si O O O O O Si Si Si Si O O O O O O O O Si O O Si Si Si O O Si O Si O O Hf O Hf Hf Hf Hf O Hf O Hf Hf O O Hf O Hf O Hf O Hf O O Hf O O O Hf O Hf O O O O O O O O O O Hf O O O O O O O O O O O Hf Hf Hf O Hf O O Hf O O O O Hf O Hf O Hf O O O O P O O O O O O O O P O P P O O O P O P P O O O O P O O", "tags": "0101000010011010010001010111010000100011110111101101010110111110100100111122112212211212121122221111122122211221212221111222122111121211122221211111111111111111111111111111", "positions_angstrom": [[2.121, 7.28, 5.071], [6.288, 8.934, 9.786], [10.264, 1.556, 7.806], [7.47, 1.377, 12.066], [2.691, 8.242, 7.56], [8.355, 8.876, 6.626], [4.831, 10.38, 5.955], [0.05, 10.174, 5.845], [4.817, 9.482, 10.144], [6.27, 8.581, 8.194], [0.687, 0.964, 6.582], [2.779, 9.809, 11.8], [1.278, 2.738, 9.92], [10.127, 7.461, 5.442], [2.569, 8.362, 12.505], [0.096, 8.623, 7.858], [5.405, 4.219, 6.221], [6.002, 4.872, 9.76], [1.073, 3.748, 7.411], [0.381, 2.865, 8.565], [3.674, 9.359, 5.376], [8.994, 4.608, 10.3], [3.021, 3.514, 5.548], [9.442, 2.09, 13.496], [0.8, 4.905, 5.087], [5.427, 4.705, 13.677], [5.927, 6.151, 13.14], [5.1, 2.733, 11.31], [0.868, 6.426, 5.655], [3.795, 4.754, 13.943], [1.425, 3.586, 5.836], [3.498, 0.993, 8.177], [4.831, 1.484, 5.481], [4.603, 10.494, 7.547], [8.593, 9.311, 12.443], [6.742, 6.724, 6.464], [9.913, 8.779, 6.396], [4.023, 2.496, 7.78], [3.115, 0.793, 9.698], [1.876, 5.078, 11.042], [8.823, 3.544, 11.567], [7.581, 5.258, 9.864], [6.857, 8.356, 6.708], [6.049, 3.256, 10.079], [1.32, 7.398, 12.151], [9.613, 3.78, 9.073], [5.046, 5.564, 10.874], [1.055, 6.288, 7.274], [0.947, 6.382, 10.95], [5.341, 6.858, 11.794], [1.317, 7.613, 8.164], [2.469, 3.803, 13.965], [0.813, 2.128, 5.433], [1.546, 9.07, 16.408], [2.126, 0.716, 7.325], [4.818, 1.159, 11.62], [3.703, 3.28, 10.713], [6.137, 9.443, 5.712], [9.926, 5.839, 10.82], [1.423, 7.266, 9.694], [3.897, 0.044, 10.886], [2.051, 3.026, 12.606], [6.813, 7.906, 16.426], [5.452, 5.758, 6.834], [8.256, 10.405, 11.436], [3.242, 7.932, 6.043], [4.287, 6.706, 6.228], [3.972, 7.59, 12.281], [4.372, 2.923, 6.236], [5.309, 5.519, 8.441], [2.172, 3.502, 11.038], [6.371, 7.73, 10.897], [8.126, 1.96, 20.595], [10.945, 7.428, 17.351], [3.12, 3.07, 22.632], [4.87, 4.484, 23.118], [8.501, 5.269, 19.219], [10.197, 2.901, 20.498], [4.87, 9.731, 23.131], [6.625, 5.596, 22.838], [9.383, 1.259, 15.556], [10.119, 3.066, 22.636], [1.37, 4.481, 23.118], [5.054, 0.682, 18.555], [1.744, 2.151, 19.703], [3.12, 0.344, 22.835], [10.01, 8.203, 20.451], [4.869, 8.357, 24.603], [8.27, 0.665, 19.093], [8.366, 3.109, 24.59], [1.128, 0.504, 18.656], [2.294, 6.566, 17.31], [10.121, 1.815, 24.22], [3.119, 8.318, 22.648], [4.867, 3.112, 24.589], [1.371, 9.73, 23.131], [3.481, 4.739, 18.604], [0.459, 8.98, 18.737], [10.173, 0.89, 19.928], [3.101, 8.78, 20.441], [9.539, 1.084, 11.111], [8.372, 4.482, 23.121], [1.37, 5.916, 24.649], [8.52, 9.556, 20.855], [4.871, 0.673, 24.648], [6.617, 3.072, 22.634], [6.618, 8.319, 22.648], [9.773, 0.854, 17.428], [8.568, 4.384, 21.02], [1.371, 0.672, 24.65], [1.373, 3.11, 24.588], [6.685, 4.562, 19.166], [3.121, 7.063, 24.227], [3.462, 7.096, 19.427], [8.376, 5.916, 24.651], [10.12, 0.339, 22.84], [6.622, 0.344, 22.837], [10.229, 6.649, 19.012], [1.33, 4.296, 21.019], [6.237, 7.472, 18.865], [1.284, 9.247, 21.064], [10.122, 5.594, 22.833], [10.118, 8.315, 22.646], [4.87, 5.917, 24.647], [6.792, 8.47, 20.558], [8.369, 9.729, 23.133], [6.621, 1.82, 24.218], [4.714, 6.626, 17.223], [3.087, 3.498, 20.416], [4.835, 4.31, 21.077], [10.545, 3.027, 15.849], [3.121, 1.82, 24.217], [4.6, 2.04, 19.937], [3.119, 5.596, 22.833], [8.27, 7.063, 20.476], [3.083, -0.236, 19.109], [6.424, 3.102, 20.353], [8.371, 0.67, 24.653], [10.122, 7.062, 24.227], [1.371, 8.357, 24.603], [6.622, 7.065, 24.229], [6.73, 1.816, 18.395], [8.366, 8.356, 24.604], [4.414, 1.516, 16.692], [2.885, 2.705, 15.091], [7.761, 4.18, 15.715], [2.18, 8.715, 14.06], [7.897, 4.998, 16.94], [5.604, 3.439, 12.685], [9.008, 4.643, 14.726], [7.871, 2.663, 15.788], [4.943, 9.186, 17.468], [6.419, 4.477, 14.962], [7.442, 10.034, 10.059], [1.69, 9.761, 15.084], [9.318, 7.939, 16.169], [8.165, 8.846, 16.572], [3.455, 6.182, 18.188], [0.488, 0.09, 14.714], [1.115, 4.667, 14.338], [9.736, 3.768, 18.833], [3.064, 1.51, 16.047], [1.911, 1.457, 16.99], [10.462, 4.462, 15.407], [5.662, 7.875, 17.531], [8.05, 10.081, 15.688], [6.479, 10.167, 19.516], [4.879, 9.211, 21.07], [8.255, 9.177, 18.046], [8.865, 2.084, 12.116], [2.972, 0.228, 15.106], [10.622, 5.556, 16.401]]}, "run_times": ["melt and quench of 2 cells with the learned potential PET-MAD, 64 runs (172 atoms): 2,562 to 6,478 s each on 4 vCPUs (AMD EPYC, Intel Xeon).", "r²SCAN relaxation, 127 runs (172 atoms): 106 to 929 s each on 16 vCPUs (AMD EPYC, Intel Xeon).", "HSE06 single point, 4 runs (172 atoms): 365 to 768 s each on 16 vCPUs (AMD EPYC, Intel Xeon)."]}